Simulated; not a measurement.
{"formula": "NaF", "space_group": "Fm-3m", "property": "sound speeds, the Debye temperature, and rough estimates of the thermal conductivity", "method": {"name": "Christoffel's equation for sound, starting from the crystal as relaxed in MS2", "program": "VASP 6.6.1", "run_in": "MS2", "by_quantity": ["Debye temperature, longitudinal speed of sound, transverse speed of sound: MS2, from the elastic constants"], "in_general": "The elastic constants, from strained cells in the ground state's own method, give the speeds and the Debye temperature. Cahill's model gives the conductivity of a glass, and Slack's formula a rough one for the crystal, with no scattering calculated and the anharmonicity guessed from Poisson's ratio. In our test on 51 measured crystals, with r²SCAN's elastic constants, Slack's was typically off by a factor of 2.6, either way. The ground state's own program gives the stresses. Our own scripts fit the elastic constants to them, and apply the published formulas."}, "values": {"longitudinal_sound_speed_of_a_polycrystal_in_km/s": 5.8, "shear_sound_speed_of_a_polycrystal_in_km/s": 3.43, "Debye_mean_of_the_sound_speeds_in_km/s": 3.78, "highest_sound_speed_in_any_direction_in_km/s": 6.19, "lowest_sound_speed_in_any_direction_in_km/s": 3.14, "acoustic_impedance_of_a_polycrystal_in_MRayl": 16.6, "Debye_temperature_from_the_elastic_constants_in_K": 489, "least_lattice_thermal_conductivity_at_300_K_by_Cahill's_model_in_W/(m_K)": 1.14, "lattice_thermal_conductivity_at_300_K_by_Slack's_formula_in_W/(m_K)": 19.2}, "structure": {"cell": {"a": 4.603}, "sites": [["Na", "4a", 0, 0, 0], ["F", "4b", 0.5, 0.5, 0.5]], "relaxed_in": "MS2", "starting_structure": "a measured one from the Crystallography Open Database"}, "notes_on_the_results": {"notes": ["Sound, from the elastic constants by VASP's MS2: in a polycrystal 5.80 km/s lengthwise and 3.43 in shear, from a bulk modulus of 51.4 GPa, a shear modulus of 33.6 GPa and a density of 2.86 g/cm³. Its acoustic impedance is 16.6 MRayl.", "The three waves' speeds in km/s are 6.19, 3.14 and 3.14 along a. Over all directions they range from 3.14 to 6.19.", "Debye temperature: 489 K, from a mean speed of 3.78 km/s, which is over the single crystal's directions and weights the slowest waves most.", "Cahill's model gives 1.14 W/(m K) at 300 K for the conductivity that its lattice would have as a glass, which is roughly the least that it could have.", "Slack's formula gives 19 W/(m K) at 300 K, for 2 atoms in the primitive cell and a Grüneisen parameter of 1.42, which is only guessed from Poisson's ratio, 0.23. No scattering of phonons was calculated."]}, "run_times": {"this_calculation": ["The learned potential PET-OMat, finite-difference Hessian to precondition DFT's relaxation, 2 runs (2 atoms): 1 s each on 4 vCPUs (AMD EPYC).", "VASP, MS2 relaxation in a fixed cell for the elastic constants, 2 runs (2 atoms, 9×9×9 k-mesh, 1 step): 22 to 24 s each on 4 vCPUs (AMD EPYC).", "Together these used 3.2 vCPU-minutes."]}}